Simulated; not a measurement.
{"formula": "LiErIn2Cl6", "space_group": "P2_1/c", "property": "refractive index and optical absorption", "method": {"name": "r²SCAN+rVV10 by independent particles, moved to HSE06's gap, without excitons, local fields, phonons or spin–orbit coupling", "program": "our DFT code", "known_error": "We have no test with 4f electrons held in the core, and in our tests on 54 other crystals with direct gaps over 1.2 eV, it missed the refractive index measured below the gap by 3% on average."}, "notes": ["The 4f electrons of Er are held in the core, so every transition from or to them is missing, and the real crystal can absorb light below these onsets.", "Spin–orbit coupling, which is left out, may lower the onsets.", "The onsets rest on HSE06's gap, which is too narrow in such halides, and leave out excitons, which lower a real edge and so take back part of that error. In our tests on five, that gap lay from 1.5 eV under the measured edge of absorption to 0.3 above it.", "Coordinates of k are in the reciprocal axes of the conventional cell.", "The remaining notes are on the crystal's structure and ground state.", "Er is calculated as trivalent, with its 4f electrons held in the core, so their moment and levels are left out. Its PAW file is pslibrary's, regenerated with an added f projector that was set by agreement with VASP.", "The gap in r²SCAN+rVV10 is usually too narrow, but the 4f levels that are left out, above all Pr's and Tb's, can really lie inside a wide gap, and make the real one narrower still."], "structure": {"cell": {"a": 7.064, "b": 7.146, "c": 12.387, "beta": 124.63}, "sites": [["Li", "2a", 0, 0, 0], ["Er", "2d", 0.5, 0, 0.5], ["In", "4e", 0.2433, 0.0444, 0.7477], ["Cl", "4e", 0.1751, 0.2076, 0.4737], ["Cl", "4e", 0.2664, 0.7031, 0.4737], ["Cl", "4e", 0.3042, 0.0055, 0.2481]], "relaxed_in": "r²SCAN+rVV10", "starting_structure": "a calculated one from the Alexandria database"}, "values": {"refractive_index_at_long_wavelengths": 1.98, "electronic_permittivity": 3.93, "refractive_index_at_589_nm": 2.05, "refractive_index_at_589_nm_by_polarisation": {"along b": 2.04, "perpendicular to the bc plane": 2.05, "along c": 2.05}, "birefringence_at_long_wavelengths": 0.011, "birefringence_at_589_nm": 0.012, "abbe_number": 20, "onset_of_direct_absorption_at_1_per_μm_eV": 4.34, "onset_above_band_gap_eV": 0.07, "onset_of_direct_absorption_at_10_per_μm_eV": 4.6, "direct_absorption_at_589_nm_per_μm": 0, "efficiency_of_an_ideal_solar_cell_0.5_μm_thick_by_direct_absorption_percent": 0.0}, "ground_state": {"method": "r²SCAN+rVV10", "program": "our DFT code", "energy_above_hull_meV_per_atom": 12, "magnetic_order_without_4f_moments": "none"}, "notes_on_the_results": {"notes": ["Every transition is moved up by 0.57 eV, which makes the least direct gap 4.34 eV, as in HSE06. The band gap in HSE06 is 4.27 eV, and without phonons nothing is absorbed between the two.", "The transition across r²SCAN+rVV10's least direct gap, at the zone-boundary point k = (0.5, 0.5, −0.5), is allowed: its Kane energy 2|p|²/m is 2.69 eV, as a mean over polarisations. Several states lie at each end, and the Kane energy is summed over those at one end.", "Some polarisation reaches 1 per μm at 4.34 eV, and at 4.50 eV all of them do, a spread of 0.16 eV. The first polarisation lies along b and the last nearly perpendicular to the ab plane, 90° apart.", "Up to 11 eV, the mean ε₂, smoothed by 0.1 eV, has peaks of 3.8 at 5.2 eV and 7.0 at 6.4 eV."]}, "run_times": {"this_property": ["Our DFT code, HSE06 single point with band energies (20 atoms, 12 k-points, bands at 8 k-points): 5.1 min on 16 vCPUs (Intel Xeon).", "Our DFT code, r²SCAN+rVV10 single point with independent-particle optics (20 atoms, 36 k-points, 18-point k-mesh for the optics, 185 bands, k·p interpolation between the k-points): 36 s on 16 vCPUs (Intel Xeon).", "Our DFT code, r²SCAN+rVV10 single point with independent-particle optics (20 atoms, 36 k-points, 1 k-point for the optics, 57 empty bands): 11 s on 16 vCPUs (AMD EPYC).", "Together these used 94 vCPU-minutes."]}}